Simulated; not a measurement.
{"formula": "Sc2S3", "space_group": "Fddd", "property": "Bader charges", "method": {"name": "r²SCAN, with Bader's analysis of the density", "program": "our DFT code", "known_error": "In our tests on over 100 crystals, our DFT code's and VASP's mean charges of an element differed by 0.01 e in the median, and by about 0.3 e at most, in perchlorates, where our DFT code's match a calculation with all the electrons."}, "notes": ["A Bader charge is not an oxidation state: in a salt it's usually smaller, and in an alloy it also counts how the atoms share the space.", "Our own script averages the atoms' charges, and gives any maximum of the density on a bond between two like atoms of a non-metal or metalloid to those atoms.", "The remaining notes are on the crystal's structure and ground state.", "The gap in r²SCAN is typically 20 to 30% too narrow, by our tests."], "structure": {"origin_choice": 2, "cell": {"a": 7.413, "b": 10.42, "c": 22.12}, "sites": [["Sc", "16g", 0.125, 0.125, 0.0414], ["Sc", "16g", 0.125, 0.125, 0.3774], ["S", "16e", 0.3653, 0.125, 0.125], ["S", "32h", 0.1166, 0.3702, 0.2056]], "relaxed_in": "r²SCAN", "starting_structure": "a calculated one from the Materials Project"}, "values": {"mean_charges_e": {"Sc": 1.88, "S": -1.25}, "mean_basin_volumes_Å3": {"Sc": 10.0, "S": 28.9}}, "ground_state": {"method": "r²SCAN", "program": "our DFT code", "energy_above_hull_meV_per_atom": 0, "magnetic_order": "none"}, "run_times": {"this_property": ["Our DFT code, r²SCAN single point with Bader charges (20 atoms, 96 k-points): 34 s on 4 vCPUs (Intel Xeon)."]}}